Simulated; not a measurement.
{"material": "amorphous SiO₂/largely crystalline HfO₂ with an oxide layer of 75% La and 25% Ba", "family": "dipole layers between amorphous silica and largely crystalline hafnia", "design": {"dopant": "La", "codopant": "Ba", "share": 25}, "added_cations_1e14_per_cm2": {"Ba": 1.81, "La": 5.44}, "method": "Learned potentials made this structure. NEP89 quenched the two films, and PET-MAD relaxed them, and then, with every mass set to 25 u, melted the middle of the stack at 5000 K, held it at 3200 K for 4.5 ps, cooled it to 1400 K in 9 ps and then to 100 K, and relaxed it. r²SCAN at 500 eV (PAW, Γ point, dipole correction) then relaxed it for up to 12 steps, towards 0.12 eV/Å. Atoms tagged 0 stayed where the potentials put them, and those tagged 2 moved as one body. The undoped stacks' and crystalline oxides' values were calculated beforehand in the DFT code, with the same PAW files. A threshold shift is the vacuum step of a blank, which is the same stack with a layer of HfO₂, less this stack's.", "check_against_measurements": "This method missed its check: for six elements, differences between mean shifts were 0.32 V off, where 0.25 was allowed and predicting no change gives 0.44. That supports a large change's direction, and not its size. The other quantities are unchecked. No measured shift was compared for Ba.", "limits": "There is no silicon channel, gate metal or fixed charge, and the layer was put at the interface by hand. The potentials have no explicit long-range electrostatics. PET-MAD's energies favour large dipoles more than r²SCAN's do, so it probably exaggerates differences between layers. The slab's free faces can set its gap. The melt's height is fixed by an assumed volume for each oxide, which the added thickness mostly repeats.", "note": "This is one small glass. Its step scatters from glass to glass by 0.6 to 1.2 V, depending on the layer, so only the mean of many is a prediction. A state's shares are as the DFT code divides it among the atoms, and another division would give other shares.", "zero_of_the_shifts": "The blank only adds HfO₂ to HfO₂, which should shift nothing, yet its vacuum step lies 0.26 ± 0.05 V from that of the stack with no layer, for an unknown cause. So the zero of these shifts is unsure by about that much, and those from the blank were mostly more negative than the measured ones.", "threshold_shift_of_all_cells_V": {"mean": -0.888, "standard_error": 0.074, "cells": 128, "mean_from_the_stack_with_no_layer": -0.624}, "r2SCAN": {"vacuum_step_hafnia_less_silica_eV": -1.269, "slab_gap_eV": 3.457, "highest_filled_state_shares": {"O": 0.92, "Si": 0.03, "Hf": 0.0, "La": 0.04, "Ba": 0.0}, "lowest_empty_state_shares": {"O": 0.44, "Si": 0.0, "Hf": 0.56, "La": 0.0, "Ba": 0.0}, "threshold_shift_V": 0.815, "largest_force_left_eV_per_angstrom": 0.094, "dopants": {"Ba": {"effective_coordination_number": 6.56, "oxygen_bond_angstrom": 2.76, "share_of_its_oxygens_on_Si": 0.5, "share_of_its_oxygens_on_Hf": 0.5}, "La": {"effective_coordination_number": 5.36, "oxygen_bond_angstrom": 2.435, "share_of_its_oxygens_on_Si": 0.56, "share_of_its_oxygens_on_Hf": 0.44}}, "Si_O_Si_bridges": 41, "oxygens_on_one_Si": 15, "O_O_bonds": 0}, "structure_from_the_learned_potentials": {"cell_angstrom": [10.5, 10.5, 30.0], "elements": "O O Si Si Si O O O Si O O Si O O Si O Si O Si Si O O O O O Si O Si O O O O Si O Si Si O O Si O O O O Si O O O O O O Si O O Si O O O O O O Si O Si O Si Si O O O Si Si O O O O O O O Hf O O Hf O Hf O Hf Hf O Hf O Hf Hf O O Hf O O O Hf O O O O O O Hf O O Hf O O Hf O O Hf O Hf O Hf O Hf Hf Hf O Hf O Hf O O O Hf O O O O O O O O O Hf O O Hf O La O O La La La O O O O La Ba La O O Ba O O", "tags": "1110001110011001101110100001111000000010001001111010111100111110101110002211112111212211122112112221222112211121111121111221221112121211221111121111111111111111111", "positions_angstrom": [[4.697, 0.655, 13.137], [9.435, 0.767, 10.694], [8.114, 7.285, 10.887], [5.177, 0.056, 6.983], [10.236, 8.836, 7.368], [8.065, 0.122, 8.682], [4.7, 2.754, 15.822], [2.331, 9.192, 9.545], [6.107, 0.944, 12.548], [1.141, 4.42, 7.762], [4.697, 5.555, 5.802], [4.493, 4.169, 14.985], [7.27, 0.694, 13.725], [2.021, 5.082, 5.397], [1.091, 3.98, 6.196], [5.613, 5.1, 15.704], [7.127, 9.997, 14.849], [6.965, 6.523, 6.945], [9.039, 10.0, 9.808], [4.768, 4.972, 9.559], [1.298, 6.527, 9.575], [5.476, 10.496, 8.545], [8.192, 6.742, 9.371], [4.266, 1.364, 6.583], [8.49, 2.088, 6.953], [3.159, 6.142, 5.928], [2.283, 10.496, 5.612], [5.199, 10.353, 10.117], [9.165, 6.643, 11.955], [1.463, 0.921, 10.768], [5.009, 6.494, 9.902], [9.384, 10.019, 6.572], [2.674, 8.983, 6.126], [4.204, 9.258, 6.703], [2.622, 1.268, 6.596], [8.585, 3.684, 6.609], [8.774, 4.814, 7.789], [2.877, 6.382, 7.515], [2.415, 0.324, 9.633], [6.706, 0.15, 6.376], [2.934, 7.616, 5.244], [1.292, 8.655, 6.957], [3.134, 7.274, 11.249], [8.154, 0.487, 7.104], [1.854, 2.555, 6.017], [8.469, 8.895, 10.853], [3.165, 4.614, 9.436], [4.924, 8.918, 10.738], [5.347, 4.102, 10.792], [9.471, 7.399, 7.176], [5.926, 3.928, 12.278], [7.084, 4.106, 6.018], [6.667, 7.148, 11.537], [0.163, 1.234, 11.663], [6.407, 0.4, 11.043], [0.829, 8.305, 11.566], [10.009, 3.853, 5.763], [5.543, 4.683, 8.166], [4.808, 7.241, 12.959], [10.157, 4.467, 14.062], [2.371, 6.359, 15.106], [7.218, 4.723, 12.816], [1.886, 7.884, 10.438], [2.164, 1.002, 8.155], [4.906, 7.386, 11.306], [2.068, 5.464, 8.578], [0.046, 0.389, 13.044], [3.851, 0.744, 10.247], [10.491, 2.826, 11.922], [8.352, 6.4, 7.808], [6.032, 5.204, 6.692], [10.206, 9.215, 8.949], [9.417, 3.4, 23.112], [1.911, 10.26, 22.493], [0.882, 3.459, 19.244], [9.883, 8.189, 20.394], [8.436, 2.94, 18.579], [1.387, 7.213, 18.868], [3.354, 8.661, 22.941], [5.662, 10.008, 15.568], [7.798, 4.441, 21.086], [2.658, 7.862, 17.427], [9.995, 8.744, 24.756], [5.94, 3.803, 21.84], [1.942, 1.666, 24.418], [3.122, 1.624, 22.755], [1.533, 0.524, 17.184], [4.981, 5.726, 21.872], [8.514, 1.46, 17.099], [4.171, 3.442, 22.907], [8.728, 1.481, 22.907], [3.095, 10.158, 19.887], [10.478, 1.652, 16.743], [6.852, 4.816, 23.652], [5.974, 10.376, 21.983], [3.085, 1.84, 18.011], [9.808, 7.094, 22.87], [7.254, 7.807, 24.683], [5.979, 6.68, 23.731], [3.394, 9.86, 17.888], [9.922, 10.235, 22.616], [1.546, 3.616, 22.618], [2.022, 8.712, 24.571], [6.712, 1.947, 22.18], [6.371, 1.03, 17.752], [0.668, 6.987, 24.331], [1.765, 6.876, 22.633], [3.057, 1.542, 20.75], [7.959, 6.508, 19.948], [1.055, 9.15, 16.772], [1.934, 5.091, 24.641], [4.488, 0.868, 16.483], [9.514, 1.725, 21.008], [7.698, 9.899, 20.822], [9.89, 10.206, 20.381], [8.283, 10.224, 15.975], [8.761, 5.304, 22.872], [9.109, 5.702, 18.606], [2.882, 3.248, 19.433], [7.947, 2.918, 15.917], [0.932, 6.812, 20.706], [3.065, 5.237, 22.932], [0.554, 3.449, 24.312], [6.304, 5.686, 19.24], [8.424, 8.604, 23.278], [9.937, 1.484, 24.6], [6.898, 9.901, 18.969], [10.039, 5.382, 21.056], [5.184, 10.259, 20.081], [7.421, 10.397, 23.276], [4.363, 5.942, 19.773], [9.958, 5.274, 24.652], [8.87, 10.485, 18.642], [5.438, 8.452, 22.494], [7.546, 6.976, 22.116], [2.604, 5.316, 20.751], [3.983, 6.827, 23.993], [4.349, 0.085, 23.179], [7.492, 8.749, 13.927], [2.758, 0.572, 15.616], [9.576, 3.561, 20.067], [2.93, 8.474, 20.955], [9.104, 7.146, 15.325], [0.729, 10.334, 24.206], [4.928, 3.491, 20.171], [8.716, 2.846, 13.598], [2.994, 4.828, 15.041], [1.442, 6.401, 16.454], [9.618, 7.869, 17.237], [0.605, 5.229, 12.265], [6.193, 3.879, 17.693], [4.173, 7.51, 18.67], [3.764, 4.675, 18.307], [3.459, 7.499, 15.564], [4.732, 4.015, 13.381], [6.729, 6.611, 14.071], [3.135, 9.286, 13.393], [9.898, 8.556, 13.358], [7.458, 8.046, 18.671], [6.595, 2.472, 12.302], [10.455, 4.373, 16.598], [1.122, 10.496, 19.338], [1.525, 6.771, 13.808]]}, "structure_after_r2SCAN": {"cell_angstrom": [10.5, 10.5, 30.0], "elements": "O O Si Si Si O O O Si O O Si O O Si O Si O Si Si O O O O O Si O Si O O O O Si O Si Si O O Si O O O O Si O O O O O O Si O O Si O O O O O O Si O Si O Si Si O O O Si Si O O O O O O O Hf O O Hf O Hf O Hf Hf O Hf O Hf Hf O O Hf O O O Hf O O O O O O Hf O O Hf O O Hf O O Hf O Hf O Hf O Hf Hf Hf O Hf O Hf O O O Hf O O O O O O O O O Hf O O Hf O La O O La La La O O O O La Ba La O O Ba O O", "tags": "1110001110011001101110100001111000000010001001111010111100111110101110002211112111212211122112112221222112211121111121111221221112121211221111121111111111111111111", "positions_angstrom": [[4.677, 0.868, 13.106], [9.5, 0.849, 10.591], [8.097, 7.364, 10.867], [5.177, 0.056, 6.983], [10.236, 8.836, 7.368], [8.065, 0.122, 8.682], [4.68, 3.053, 15.827], [2.361, 9.233, 9.523], [6.09, 1.11, 12.503], [1.141, 4.42, 7.762], [4.697, 5.555, 5.802], [4.483, 4.432, 14.95], [7.237, 0.895, 13.696], [2.021, 5.082, 5.397], [1.091, 3.98, 6.196], [5.594, 5.389, 15.644], [7.116, 10.203, 14.823], [6.965, 6.523, 6.945], [9.066, 10.042, 9.79], [4.763, 5.085, 9.525], [1.283, 6.552, 9.545], [5.476, 10.496, 8.545], [8.207, 6.767, 9.372], [4.266, 1.364, 6.583], [8.49, 2.088, 6.953], [3.159, 6.142, 5.928], [2.283, 10.496, 5.612], [5.2, 10.42, 10.12], [9.119, 6.766, 11.983], [1.52, 0.921, 10.826], [4.958, 6.634, 9.798], [9.384, 10.019, 6.572], [2.674, 8.983, 6.126], [4.204, 9.258, 6.703], [2.622, 1.268, 6.596], [8.585, 3.684, 6.609], [8.774, 4.814, 7.789], [2.877, 6.382, 7.515], [2.435, 0.363, 9.635], [6.706, 0.15, 6.376], [2.934, 7.616, 5.244], [1.292, 8.655, 6.957], [3.096, 7.296, 11.219], [8.154, 0.487, 7.104], [1.854, 2.555, 6.017], [8.456, 8.975, 10.843], [3.173, 4.651, 9.445], [4.851, 9.025, 10.806], [5.349, 4.313, 10.804], [9.471, 7.399, 7.176], [5.944, 4.077, 12.265], [7.084, 4.106, 6.018], [6.628, 7.232, 11.464], [0.175, 1.353, 11.6], [6.408, 0.463, 11.042], [0.8, 8.377, 11.488], [10.009, 3.853, 5.763], [5.543, 4.683, 8.166], [4.784, 7.294, 12.916], [10.174, 4.603, 13.956], [2.354, 6.621, 15.06], [7.248, 4.836, 12.809], [1.871, 7.927, 10.389], [2.164, 1.002, 8.155], [4.87, 7.451, 11.262], [2.068, 5.464, 8.578], [-0.059, 0.583, 13.011], [3.871, 0.838, 10.208], [10.529, 2.957, 11.783], [8.352, 6.4, 7.808], [6.032, 5.204, 6.692], [10.206, 9.215, 8.949], [9.44, 3.834, 23.013], [1.935, 10.694, 22.394], [0.874, 3.844, 19.132], [9.921, 8.62, 20.316], [8.454, 3.287, 18.442], [1.375, 7.614, 18.77], [3.377, 9.095, 22.843], [5.659, 10.22, 15.551], [7.816, 4.848, 20.995], [2.674, 8.203, 17.326], [10.019, 9.178, 24.658], [5.953, 4.223, 21.744], [1.965, 2.1, 24.319], [3.146, 2.058, 22.656], [1.523, 0.867, 17.062], [5.0, 6.15, 21.769], [8.506, 1.764, 16.991], [4.194, 3.876, 22.809], [8.752, 1.915, 22.808], [3.107, 10.6, 19.771], [10.457, 1.963, 16.598], [6.876, 5.25, 23.554], [5.999, 10.821, 21.885], [3.065, 2.147, 17.959], [9.831, 7.528, 22.772], [7.278, 8.241, 24.584], [6.002, 7.114, 23.633], [3.412, 10.199, 17.79], [9.946, 10.669, 22.518], [1.57, 4.05, 22.52], [2.046, 9.146, 24.473], [6.717, 2.373, 22.083], [6.375, 1.375, 17.664], [0.692, 7.421, 24.233], [1.789, 7.31, 22.534], [3.054, 1.971, 20.66], [7.949, 6.865, 19.878], [1.072, 9.482, 16.668], [1.958, 5.525, 24.542], [4.486, 1.133, 16.402], [9.502, 2.154, 20.9], [7.706, 10.287, 20.738], [9.906, 10.628, 20.285], [8.277, 10.469, 15.938], [8.785, 5.738, 22.774], [9.112, 5.998, 18.575], [2.862, 3.615, 19.313], [7.921, 3.181, 15.779], [0.951, 7.226, 20.616], [3.089, 5.671, 22.834], [0.577, 3.883, 24.214], [6.316, 6.035, 19.151], [8.448, 9.038, 23.179], [9.961, 1.918, 24.501], [6.901, 10.246, 18.888], [10.049, 5.805, 20.971], [5.194, 10.683, 19.989], [7.445, 10.831, 23.177], [4.375, 6.295, 19.658], [9.982, 5.708, 24.554], [8.859, 10.852, 18.568], [5.462, 8.886, 22.396], [7.567, 7.405, 22.012], [2.612, 5.738, 20.66], [4.007, 7.261, 23.894], [4.373, 0.519, 23.081], [7.473, 8.948, 13.908], [2.763, 0.9, 15.517], [9.566, 3.994, 19.923], [2.949, 8.925, 20.85], [9.117, 7.355, 15.332], [0.753, 10.768, 24.107], [4.932, 3.888, 20.083], [8.75, 2.95, 13.485], [2.982, 5.094, 14.962], [1.458, 6.68, 16.426], [9.661, 8.182, 17.211], [0.656, 5.382, 12.212], [6.207, 4.161, 17.622], [4.204, 7.853, 18.548], [3.76, 5.025, 18.204], [3.432, 7.788, 15.465], [4.758, 4.165, 13.37], [6.774, 6.776, 13.995], [3.162, 9.451, 13.271], [9.9, 8.708, 13.316], [7.495, 8.401, 18.605], [6.591, 2.614, 12.175], [10.37, 4.699, 16.451], [1.123, 10.896, 19.225], [1.458, 7.012, 13.787]]}, "run_times": ["melt and quench of 2 cells with the learned potential PET-MAD, 64 runs (163 atoms): 2,052 to 6,384 s each on 4 vCPUs (AMD EPYC, Intel Xeon).", "r²SCAN relaxation, 128 runs (163 atoms): 150 to 1,364 s each on 16 vCPUs (AMD EPYC, Intel Xeon).", "HSE06 single point, 4 runs (163 atoms): 572 to 714 s each on 16 vCPUs (AMD EPYC)."]}